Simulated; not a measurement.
{"subject": "a clean grain boundary", "material": "Ag (fcc)", "boundary": "Σ5 (310)[001] symmetric tilt boundary", "method": "Plane-wave PAW DFT in our DFT code, at 0 K, without vibrations or spin–orbit coupling. The cell is a periodic bicrystal of 40 atoms, with two equivalent boundaries about 13 Å apart. r²SCAN relaxed its atoms (to 0.01 eV/Å, from a shaken start in place of the program's test for saddles) and its third vector, with the other two held at r²SCAN's bulk lattice. The boundary's energy is the bicrystal's excess over the perfect crystal, on the same k-points in the plane. The work of separation is the energy to part one boundary into two faces in the same repeat, so it has no plastic work and no larger reconstruction. The faces are as the cut leaves them, and may keep part of the boundary. r²SCAN relaxed the faces on a coarser mesh, and their energy is on the bicrystal's. The values in PBEsol and RPBE are single points on r²SCAN's structures, scaled evenly to each method's own bulk volume. The bicrystal's mesh has 140 k-points, a Gaussian smearing of 0.15 eV is extrapolated to none, and the smooth cutoff's middle is 450 eV in r²SCAN, 450 eV in PBEsol and 450 eV in RPBE. The search for lower electronic states was on for these energies.", "search": "Potentials only proposed the structures. 2,665 trials, many with annealing, varied the grains' slide and the boundary's number of atoms, in repeats of up to 3 coincidence cells. Most ran on the learned potential NEP89, and the learned potential PET-MAD ranked the best. The first two searches, which were independent, ended on the same energy. r²SCAN relaxed 5 candidates, and this is the lowest that ended soundly, or the simplest within 0.003 J/m² plus 0.7% of it. The cut is the weakest that the potential found among 19 flat and wavy ones.", "lab_check": "This sort missed its lab check, of clean boundaries in metals. The median of three of our higher-energy boundaries stood for a polycrystal. The energies were measured hot, and ours are at 0 K. Works of separation are unchecked.", "our_tests": "These are of samples from all our crystals. Of 62 boundaries searched again, about three times as long and from other seeds, 4 fell by 3 to 5% in energy and no other by over 1%. In 30, grains 1.7 times as thick changed the energy by 1.3% on average (at most 6.5%), and the excess volume by 0.03 Å (10% of its mean). Relaxing 13 again, with no symmetry and the program's own tolerances and test for saddles, left 12 within 0.5%, while one grain of the other transformed. On six, VASP's r²SCAN was within 3% of our DFT code's in the work of separation, and in the energy within 4%, or 0.003 J/m² for a twin of 0.02.", "geometry": {"relation": "The upper grain is the lower one turned by 180° about the boundary's normal.", "disorientation_deg": 36.9, "lower_grain's_directions": {"x": "[001]", "y": "[1-30]"}, "r²SCAN_lattice_constants_A": [4.105, 4.105, 4.105], "in_series": ["symmetric tilt about [001], at 36.9° (the tilt angle, which is 0° on (100))", "the misorientation of the (310) twin, on other planes through [001], at 0.0° (the plane's inclination to (310))"]}, "boundary_energy_J_m2": {"r²SCAN": 0.552, "PBEsol": 0.659, "RPBE": 0.435}, "work_of_separation_J_m2": {"r²SCAN": 1.64, "PBEsol": 1.78, "RPBE": 0.94}, "agreement": "The methods agree on the sign of the boundary's energy, and span 41% of r²SCAN's value. The methods agree on the sign of the work of separation, and span 51% of r²SCAN's value.", "r²SCAN_form": {"about": "A bond joins atoms within 3.5 Å. An atom is disturbed if its nearest shells, of twelve or more atoms, lie, as a root mean square, over a tenth of the shortest bond from their places in either grain. A hole's radius is the distance from its middle to the nearest nucleus. Counts are for one boundary.", "excess_volume_A3_per_A2": 0.39, "repeat_in_coincidence_cells": 1, "repeat's_area_A2": 26.6, "the_boundary's_plane_is": "a mirror", "disturbed_atoms_per_nm2": 22.5, "net_bonds_missing_per_nm2": 11.3, "bonds_cut_in_separation_per_nm2": 41.3, "shortest_distances_A": {"bicrystal": {"Ag–Ag": 2.65}, "bulk": {"Ag–Ag": 2.9}}, "roomiest_hole's_radius_A": {"bicrystal": 2.33, "bulk": 2.05}}, "r²SCAN_sites": {"about": "The 6 most disturbed of the boundary's unlike sites, and then the bulk's.", "columns": ["element", "height_over_the_boundary_A", "in_each_repeat", "bonds", "shortest_bond_A", "mean_bond_A", "voronoi_volume_A3", "bader_charge_e"], "rows": [["Ag", 0.0, 1, 10, 2.77, 2.84, 17.5, -0.05], ["Ag", 0.0, 1, 14, 2.95, 3.16, 21.5, 0.06], ["Ag", 1.32, 2, 10, 2.65, 2.86, 18.1, -0.03], ["Ag", 1.8, 2, 11, 2.8, 2.92, 18.6, 0.01], ["Ag", 2.43, 2, 12, 2.77, 2.95, 17.9, 0.0], ["Ag", 3.12, 2, 12, 2.81, 2.93, 17.6, 0.0], ["Ag", "bulk", null, 12, 2.9, 2.9, 17.3, 0.0]]}, "r²SCAN_other_forms": [{"repeat_in_coincidence_cells": 3, "boundary_energy_J_m2": 0.569, "excess_volume_A3_per_A2": 0.34}, {"repeat_in_coincidence_cells": 2, "boundary_energy_J_m2": 0.575, "excess_volume_A3_per_A2": 0.3}], "r²SCAN_structure": {"about": "The relaxed bicrystal, in Cartesian Å. One boundary lies at z = 13.37, and the other at about 0.", "cell": [[4.105, 0.0, 0.0], [0.0, 6.491, 0.0], [0.0, 0.0, 26.749]], "atoms": ["Ag 1.03 4.26 0.00", "Ag 3.08 2.14 0.00", "Ag 1.03 0.35 1.32", "Ag 3.08 4.86 1.80", "Ag 1.03 2.91 2.43", "Ag 3.08 1.00 3.12", "Ag 1.03 5.49 3.78", "Ag 3.08 3.57 4.41", "Ag 1.03 1.63 5.05", "Ag 3.08 6.17 5.72", "Ag 1.03 4.22 6.37", "Ag 3.08 2.27 7.00", "Ag 1.03 0.33 7.65", "Ag 3.08 4.86 8.32", "Ag 1.03 2.92 8.96", "Ag 3.08 1.00 9.59", "Ag 1.03 5.49 10.25", "Ag 3.08 3.58 10.95", "Ag 1.03 1.63 11.57", "Ag 3.08 6.14 12.05", "Ag 3.08 2.24 13.37", "Ag 1.03 4.35 13.37", "Ag 3.08 6.14 14.70", "Ag 1.03 1.63 15.18", "Ag 3.08 3.58 15.80", "Ag 1.03 5.49 16.50", "Ag 3.08 1.00 17.16", "Ag 1.03 2.92 17.79", "Ag 3.08 4.86 18.43", "Ag 1.03 0.33 19.10", "Ag 3.08 2.27 19.74", "Ag 1.03 4.22 20.38", "Ag 3.08 6.17 21.03", "Ag 1.03 1.63 21.70", "Ag 3.08 3.57 22.34", "Ag 1.03 5.49 22.96", "Ag 3.08 1.00 23.63", "Ag 1.03 2.91 24.32", "Ag 3.08 4.86 24.95", "Ag 1.03 0.35 25.43"]}, "run_times": ["search for the boundary's low forms, on the learned potential NEP89 (in LAMMPS) and the learned potential PET-MAD, 2 runs: 527 to 709 s each on 16 vCPUs (AMD EPYC, Intel Xeon).", "r²SCAN relaxation of the bulk, in our DFT code (1 atoms): 17 s on 16 vCPUs (AMD EPYC).", "r²SCAN relaxation of one form of the boundary, with single points of it and of the perfect crystal, in our DFT code, 5 runs (40 to 122 atoms): 86 to 317 s each on 16 vCPUs (AMD EPYC).", "search for the boundary's lowest vacancy and self-interstitial, on the search's potentials (160 atoms): 171 s on 16 vCPUs (AMD EPYC).", "r²SCAN relaxation of the boundary's supercell, in our DFT code, 4 runs (158 to 162 atoms): 33 to 147 s each on 16 vCPUs (AMD EPYC).", "search for the weakest cut, on the learned potential PET-MAD (40 atoms): 39 s on 16 vCPUs (AMD EPYC).", "r²SCAN relaxation and single point of the cleaved cell, in our DFT code (40 atoms): 227 s on 16 vCPUs (AMD EPYC).", "r²SCAN single points of the bicrystal and the perfect crystal, in our DFT code, 2 runs (21 to 78 atoms): 268 to 1,033 s each on 16 vCPUs (AMD EPYC).", "PBEsol relaxation of the bulk, in our DFT code (1 atoms): 20 s on 16 vCPUs (AMD EPYC).", "PBEsol single points of the bicrystal and the perfect crystal, in our DFT code (21 atoms): 133 s on 16 vCPUs (AMD EPYC).", "PBEsol single point of the cleaved cell, in our DFT code (40 atoms): 101 s on 16 vCPUs (AMD EPYC).", "RPBE relaxation of the bulk, in our DFT code (1 atoms): 13 s on 16 vCPUs (AMD EPYC).", "RPBE single points of the bicrystal and the perfect crystal, in our DFT code (21 atoms): 110 s on 16 vCPUs (AMD EPYC).", "RPBE single point of the cleaved cell, in our DFT code (40 atoms): 96 s on 16 vCPUs (AMD EPYC).", "r²SCAN single points of the bicrystal and the perfect crystal, in our DFT code (122 atoms): 375 s on 32 vCPUs (AMD EPYC)."]}